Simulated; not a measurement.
{"step": "BCl* + H* → HCl* + B*", "face": "Rh(111)", "about": "Part of a network of reactions for the thermal atomic layer deposition of Rh on itself. The slab was cut from the crystal at rev-vdW-DF2's lattice (a = 3.811 Å), and is 6.6 Å thick, with its lowest 50% of atoms held. In rev-vdW-DF2's tests of this slab with Cl, CO and an adatom, a finer k-mesh than the energies' moved an energy of adsorption by up to 0.01 eV (0.6%), a wider cell (where the site was the same) by 0.04 eV (2.1%), and more held layers by 0.06 eV (3.0%), where the percentages are of those energies' mean size. The clean slab has no moment in rev-vdW-DF2, but r²SCAN+rVV10 has a magnetic state that is 3 meV an atom lower, which isn't used.", "method": "Plane-wave PAW DFT in our DFT code. rev-vdW-DF2 made the structures and vibrations, from starts that learned potentials proposed, and r²SCAN+rVV10, optB88-vdW and RPBE are single points on those structures. optB88-vdW is close kin to rev-vdW-DF2, so their agreement shows little, and RPBE has no dispersion, so it binds large fragments too weakly. A star marks what is adsorbed. Each fragment is alone in its cell on a clean face, where a film that grows is crowded and rough. Energies are electronic, with no zero-point energy unless they say so. The slab is Rh64, with its lowest 32 atoms held, in a cell of 1.01 nm² by 22.5 Å, with a dipole correction. Its k-mesh is 2×2 shifted for structures and 3×3 shifted for energies, which are extrapolated from a Gaussian smearing of 0.2 eV. Each energy had a search for lower electronic states. rev-vdW-DF2's also tested for a magnet, and the other methods have spin only where it found one. Wavenumbers are with the slab held still, so by the reduced mass the stretch of a bond to one of its atoms is too low, by up to about half where that atom is much the lighter. Reactants and products are each at their lowest found, and apart, from runs that aren't among those timed here. Atoms count as bonded within 1.22 times the sum of their covalent radii plus 0.1 Å, and hollows of different stacking aren't told apart.", "search": "The learned potential PET-MAD began 18 scans and 40 guesses with the bonds half made, and refined the lowest, which it also tried at 24 other places. Another learned potential climbed from 32 copies of the lowest tops. DFT tried 2 of the lowest paths, and a lower one may exist. Moves between sites and conformers are taken to be faster than the step. One calculator jumped between all these structures, which is the likely cause of any warning on its trajectory's energy.", "known_errors": ["Against 15 barriers of small molecules on Ru, Rh, Ir and NiAl, derived from measurements (three are those of functionals that match molecular beams, one of them RPBE), the mean absolute error was 0.41 eV (46% of the mean size) in rev-vdW-DF2, 0.50 (55%) in r²SCAN+rVV10, 0.35 (39%) in optB88-vdW and 0.16 (18%) in RPBE. On average rev-vdW-DF2 put the 7 from the gas 0.56 eV (77%) too low, the 5 splittings on the surface 0.29 eV (31%) too low and the 3 recombinations 0.28 eV (22%) too high. In rev-vdW-DF2, 29 differences between them of over 0.2 eV (0.87 on average) were 58% off, and 86% had the right sign. So rev-vdW-DF2 missed our pass mark (0.2 eV and 25%, with differences under 50% off and 85% right in sign). RPBE met it. Trends between faces are barely tested. No measured case had a halogen, a precursor or a large ligand, or was on Mo or a silicide.", "A random 162 steps were searched again on PET-MAD alone, about three times as hard and from another seed. In rev-vdW-DF2 its top was over 0.1 eV lower (about 14% of a typical barrier) in 24, and that much higher in 11. Only 10 of the lower ones were converged saddles that lead to the products, and those were at most 0.5 eV lower.", "As a test of the program alone, VASP made r²SCAN+rVV10 single points on the same structures for 1099 steps of smaller fragments without spin. Its barriers differed from our DFT code's by a mean 0.004 eV (0.6% of their mean size), and by at most 0.03."], "outcome": "The top is a saddle that was converged on DFT's forces, with a negative curvature along its mode. DFT relaxations from its two sides gave the structures before and after it. Those could stop at 0.05 eV/Å, so either may be a shelf and no true minimum.", "top_above_the_reactants_eV": {"rev-vdW-DF2": 2.04, "r²SCAN+rVV10": 2.2, "optB88-vdW": 2.05, "RPBE": 2.09, "range": "0.16 eV, 8% of their mean size (0.16 eV without RPBE)"}, "reaction_energy_eV": {"rev-vdW-DF2": 1.76, "r²SCAN+rVV10": 1.77, "optB88-vdW": 1.74, "RPBE": 1.89, "range": "0.15 eV, 8% of their mean size (0.03 eV without RPBE)", "signs": "agree"}, "rates": {"about": "By transition-state theory, at kT/h over the highest in free energy of the top and the two sides, with no tunnelling, diffusion or count of equivalent paths. Where two fragments meet, a constant is per site, and is to be multiplied by both coverages. The adsorbate's atoms vibrate harmonically on a rigid slab, with imaginary modes and those under 50 cm⁻¹ raised to that, which understates the entropy of what is loosely bound.", "°C": [200, 300, 400], "forward": {"rev-vdW-DF2_zero_point_change_to_the_top_eV": -0.04, "rev-vdW-DF2_prefactor_over_the_top_at_300_°C_per_s": "1.5e+13", "log10_rate_constant_per_s": {"rev-vdW-DF2": [-8.2, -4.4, -1.7], "r²SCAN+rVV10": [-9.9, -5.8, -3.0], "optB88-vdW": [-8.3, -4.5, -1.8], "RPBE": [-8.7, -4.9, -2.1], "range": [1.7, 1.4, 1.3], "range_without_RPBE": [1.7, 1.4, 1.3]}}, "backward": {"rev-vdW-DF2_zero_point_change_to_the_top_eV": -0.05, "rev-vdW-DF2_prefactor_over_the_top_at_300_°C_per_s": "6.4e+11", "log10_rate_constant_per_s": {"rev-vdW-DF2": [9.3, 9.7, 10.0], "r²SCAN+rVV10": [7.7, 8.4, 8.9], "optB88-vdW": [9.0, 9.5, 9.8], "RPBE": [10.2, 10.5, 10.7], "range": [2.5, 2.1, 1.8], "range_without_RPBE": [1.6, 1.3, 1.1]}}}, "in_rev-vdW-DF2": {"apart": {"BCl*": "B to 3 Rh", "H*": "H to 3 Rh", "B*": "B to 3 Rh", "HCl*": "Cl to 1 Rh"}, "along_the_path": {"before": {"eV_against_the_top_on_the_structures_mesh": -2.01, "parting_B1–Cl2_Å": 1.74, "forming_Cl2–H3_Å": 3.55, "bonded": "B to 3 Rh; H to 3 Rh"}, "top": {"eV_against_the_top_on_the_structures_mesh": 0.0, "parting_B1–Cl2_Å": 2.18, "forming_Cl2–H3_Å": 1.39, "bonded": "B to 3 Rh"}, "after": {"eV_against_the_top_on_the_structures_mesh": -0.1, "parting_B1–Cl2_Å": 2.91, "forming_Cl2–H3_Å": 1.3, "bonded": "B to 3 Rh"}}, "at_the_top": {"bonds_to_the_slab_Å": {"B1–Rh(s)": [2.0, 2.0, 2.01]}, "own_bonds_Å": {"B1–Cl2": 2.18, "Cl2–H3": 1.39}, "bader_charge_e": 0.43, "bader_charges_e": {"B1": 0.43, "Cl2": -0.29, "H3": 0.29}, "work_function_eV": {"clean": 5.43, "with_it": 5.14}, "d_band_centre_of_the_bonded_atoms_when_clean_eV": -1.77, "largest_move_of_a_slab_atom_Å": 0.11, "wavenumbers_cm-1": "187i 48 56 312 420 432 453 590 1528", "structure_Å": "B1 0.00 0.00 1.21; Cl2 -0.04 -1.07 3.11; H3 -0.04 -2.09 2.16; Rh(s) -1.43 -0.77 0.03; Rh(s) 1.43 -0.78 0.04; Rh(s) -0.01 1.66 0.09"}}, "run_times": ["a search for a fragment's poses with the learned potential PET-MAD (66 atoms): 134 s on 16 vCPUs (Intel Xeon).", "a search for a step's saddles with the learned potential PET-MAD (67 atoms): 1,198 s on 16 vCPUs (AMD EPYC).", "rev-vdW-DF2 search for a saddle and its ends in our DFT code, with the learned potential PET-MAD choosing the steps, 2 runs (67 atoms): 1,527 to 2,701 s each on 16 vCPUs (Intel Xeon).", "rev-vdW-DF2 relaxation of a slab in our DFT code (64 atoms): 27 s on 16 vCPUs (AMD EPYC).", "rev-vdW-DF2 single point on a slab in our DFT code, with a search for lower electronic states, 3 runs (64 to 67 atoms): 21 to 673 s each on 16 vCPUs (AMD EPYC, Intel Xeon).", "r²SCAN+rVV10 single point on a slab in our DFT code, with a search for lower electronic states, 2 runs (64 to 67 atoms): 103 to 413 s each on 16 vCPUs (AMD EPYC, Intel Xeon).", "optB88-vdW single point on a slab in our DFT code, with a search for lower electronic states, 2 runs (64 to 67 atoms): 39 to 43 s each on 16 vCPUs (AMD EPYC).", "RPBE single point on a slab in our DFT code, with a search for lower electronic states, 2 runs (64 to 67 atoms): 26 to 55 s each on 16 vCPUs (AMD EPYC, Intel Xeon).", "searches for saddles and their ends with a learned potential, and not DFT (67 atoms): 26 s on one shared H100.", "rev-vdW-DF2 force constants of an adsorbate by finite differences in our DFT code (67 atoms): 216 s on 16 vCPUs (AMD EPYC)."]}